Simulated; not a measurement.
{"series": "a molecule that passivates one dangling bond and frees an H atom (at H176, a dangling bond on Si, backed by two N and one O) in a stack of Si₂N₂O on Si(001), by the molecule", "what_changes": "the molecule", "about": "These values are gathered from the members' own records, and the series may have further members that aren't given here. A pair of members is compared in the methods that have both. The methods disagree on it if two put it in opposite orders, each by more than any stated margin, and it's otherwise too close to tell if one is within that margin. Signs are counted likewise. A percentage is null where the mean size is within the margin. Agreement between methods doesn't show that they're right.", "quantities": [{"quantity": "the barrier from the start, in eV", "methods_and_checks": ["Plane-wave PAW DFT, with waves that fade out about a cutoff of 510 eV and end at 561, the one k-point (¼, ¼, ¼) and 0.01 eV of Gaussian smearing. A learned potential proposed each route, and r²SCAN and HSE06 each relaxed its ends and its elastic band, unless a member's note says otherwise. The other hybrids are single points on HSE06's path, and the other functionals on r²SCAN's. Each member has its own lowest route, so the partner atoms can differ, as well as what the series changes. A route has a start and an end. Each is this route's own local minimum, with the reactants or the products side by side, and their lowest form can lie well under it. A site alone was relaxed once from the clean stack's structure, with no search for lower forms. Against 10 measured activation energies of H₂'s reaction with dangling bonds and of the H's loss, with zero-point terms, HSE06 was 0.35 eV off on average (16% of their size). That missed our marks, but beat predicting no change between like cases. The others' mean misses were: HISS 0.36 eV (17%), r²SCAN 0.39 eV (18%). At the Si and Ge of a channel, its barriers counted from H₂ in the gas were on average 0.33 eV too low (21%), and its energies to free an H atom 0.48 eV too high (18%). Some of the measured barriers count from H₂ dissolved in the oxide, which could move that first error by 0.1 eV (6%) either way. Those are all in Si, SiGe, SiC or SiO₂, and no other material's, passivant's or step's energy was checked."], "members": [{"member": "HF", "note": "In HSE06 and r²SCAN the H that is given off ends bonded to Si10, and not as a free atom. In HSE06 and r²SCAN the program warned that an end may lie above its minimum, which would make the barrier from it too low. In HSE06 the path passes a well of at least 0.96 eV, so it is more than one step, and only one of its tops was climbed. In HSE06 the path dips at least 0.32 eV under its start on that side of the top, so the barrier from that dip is higher. In r²SCAN the path from the start has to climb at least 1.47 eV out of a well past the top, which is more than its barrier. So no rate is given that way. In r²SCAN the path passes a well of at least 1.47 eV, so it is more than one step, and only one of its tops was climbed. In r²SCAN another route's start, with the reactants placed otherwise, lies 0.18 eV under this one's, so the barrier from there is that much higher.", "HSE06": 1.16, "HISS": 1.34, "LC-ωPBE": 1.41, "r²SCAN": 0.93, "r²SCAN+rVV10": 0.93, "RPBE": 0.79}, {"member": "H₂", "note": "In HSE06 and r²SCAN the H that is given off ends bonded to Si2, and not as a free atom. In HSE06 the program warned that an end may lie above its minimum, which would make the barrier from it too low. In r²SCAN another route's end, with the products placed otherwise, lies 0.19 eV under this one's, so the barrier from there is that much higher.", "HSE06": 0.79, "HISS": 0.8, "LC-ωPBE": 0.85, "r²SCAN": 0.79, "r²SCAN+rVV10": 0.79, "RPBE": 0.91}], "agreement": {"margin": 0.05, "all methods": {"on_each_member's_sign": {"agree": 2, "disagree": 0}, "on_each_pair's_order": {"agree": 0, "disagree": 1}}, "HISS against HSE06": {"on_each_member's_sign": {"agree": 2, "disagree": 0}, "on_each_pair's_order": {"agree": 1, "disagree": 0}, "mean_difference": 0.095, "mean_absolute_difference_as_percent_of_the_mean_size": 9.7, "mean_absolute_difference_in_changes_between_members_as_percent_of_their_mean_size": 45.9}, "LC-ωPBE against HSE06": {"on_each_member's_sign": {"agree": 2, "disagree": 0}, "on_each_pair's_order": {"agree": 1, "disagree": 0}, "mean_difference": 0.155, "mean_absolute_difference_as_percent_of_the_mean_size": 15.9, "mean_absolute_difference_in_changes_between_members_as_percent_of_their_mean_size": 51.4}, "r²SCAN against HSE06": {"on_each_member's_sign": {"agree": 2, "disagree": 0}, "on_each_pair's_order": {"agree": 1, "disagree": 0}, "mean_difference": -0.115, "mean_absolute_difference_as_percent_of_the_mean_size": 11.8, "mean_absolute_difference_in_changes_between_members_as_percent_of_their_mean_size": 62.2}, "r²SCAN+rVV10 against HSE06": {"on_each_member's_sign": {"agree": 2, "disagree": 0}, "on_each_pair's_order": {"agree": 1, "disagree": 0}, "mean_difference": -0.115, "mean_absolute_difference_as_percent_of_the_mean_size": 11.8, "mean_absolute_difference_in_changes_between_members_as_percent_of_their_mean_size": 62.2}, "RPBE against HSE06": {"on_each_member's_sign": {"agree": 2, "disagree": 0}, "on_each_pair's_order": {"agree": 0, "disagree": 1}, "mean_difference": -0.125, "mean_absolute_difference_as_percent_of_the_mean_size": 25.1, "mean_absolute_difference_in_changes_between_members_as_percent_of_their_mean_size": 132.4}}}, {"quantity": "the reverse barrier, in eV", "methods_and_checks": ["Plane-wave PAW DFT, with waves that fade out about a cutoff of 510 eV and end at 561, the one k-point (¼, ¼, ¼) and 0.01 eV of Gaussian smearing. A learned potential proposed each route, and r²SCAN and HSE06 each relaxed its ends and its elastic band, unless a member's note says otherwise. The other hybrids are single points on HSE06's path, and the other functionals on r²SCAN's. Each member has its own lowest route, so the partner atoms can differ, as well as what the series changes. A route has a start and an end. Each is this route's own local minimum, with the reactants or the products side by side, and their lowest form can lie well under it. A site alone was relaxed once from the clean stack's structure, with no search for lower forms. Against 10 measured activation energies of H₂'s reaction with dangling bonds and of the H's loss, with zero-point terms, HSE06 was 0.35 eV off on average (16% of their size). That missed our marks, but beat predicting no change between like cases. The others' mean misses were: HISS 0.36 eV (17%), r²SCAN 0.39 eV (18%). At the Si and Ge of a channel, its barriers counted from H₂ in the gas were on average 0.33 eV too low (21%), and its energies to free an H atom 0.48 eV too high (18%). Some of the measured barriers count from H₂ dissolved in the oxide, which could move that first error by 0.1 eV (6%) either way. Those are all in Si, SiGe, SiC or SiO₂, and no other material's, passivant's or step's energy was checked."], "members": [{"member": "HF", "note": "In HSE06 and r²SCAN the H that is given off ends bonded to Si10, and not as a free atom. In HSE06 and r²SCAN the program warned that an end may lie above its minimum, which would make the barrier from it too low. In HSE06 the path passes a well of at least 0.96 eV, so it is more than one step, and only one of its tops was climbed. In HSE06 the path dips at least 0.32 eV under its start on that side of the top, so the barrier from that dip is higher. In r²SCAN the path from the start has to climb at least 1.47 eV out of a well past the top, which is more than its barrier. So no rate is given that way. In r²SCAN the path passes a well of at least 1.47 eV, so it is more than one step, and only one of its tops was climbed. In r²SCAN another route's start, with the reactants placed otherwise, lies 0.18 eV under this one's, so the barrier from there is that much higher.", "HSE06": 2.25, "HISS": 2.56, "LC-ωPBE": 2.5, "r²SCAN": 2.1, "r²SCAN+rVV10": 2.08, "RPBE": 1.74}, {"member": "H₂O", "note": "In HSE06 and r²SCAN the step between the relaxed ends differs from its name, as N162–Si175 also breaks, Si193–O245 also forms and Si175–O245 is bonded at both ends. In HSE06 and r²SCAN the H that is given off ends bonded to Si10, and not as a free atom.", "r²SCAN": 1.81, "r²SCAN+rVV10": 1.77}, {"member": "NH₃", "note": "In HSE06 and r²SCAN the step between the relaxed ends differs from its name, as Si193–N245 also forms and Si175–N245 is bonded at both ends. In HSE06 and r²SCAN the H that is given off ends bonded to Si10, and not as a free atom. In HSE06 the program warned that an end may lie above its minimum, which would make the barrier from it too low.", "r²SCAN": 1.28, "r²SCAN+rVV10": 1.26}], "agreement": {"margin": 0.05, "all methods": {"on_each_member's_sign": {"agree": 3, "disagree": 0}, "on_each_pair's_order": {"agree": 3, "disagree": 0}}, "r²SCAN+rVV10 against r²SCAN": {"on_each_member's_sign": {"agree": 3, "disagree": 0}, "on_each_pair's_order": {"agree": 3, "disagree": 0}, "mean_difference": -0.0267, "mean_absolute_difference_as_percent_of_the_mean_size": 1.5, "mean_absolute_difference_in_changes_between_members_as_percent_of_their_mean_size": 2.4}}}, {"quantity": "the top's height over the separated reactants, with the site neutral, any molecule in the gas and any carrier at the band edge of Si, in eV", "methods_and_checks": ["Plane-wave PAW DFT, with waves that fade out about a cutoff of 510 eV and end at 561, the one k-point (¼, ¼, ¼) and 0.01 eV of Gaussian smearing. A learned potential proposed each route, and r²SCAN and HSE06 each relaxed its ends and its elastic band, unless a member's note says otherwise. The other hybrids are single points on HSE06's path, and the other functionals on r²SCAN's. Each member has its own lowest route, so the partner atoms can differ, as well as what the series changes. A route has a start and an end. Each is this route's own local minimum, with the reactants or the products side by side, and their lowest form can lie well under it. A site alone was relaxed once from the clean stack's structure, with no search for lower forms. Against 10 measured activation energies of H₂'s reaction with dangling bonds and of the H's loss, with zero-point terms, HSE06 was 0.35 eV off on average (16% of their size). That missed our marks, but beat predicting no change between like cases. The others' mean misses were: HISS 0.36 eV (17%), r²SCAN 0.39 eV (18%). At the Si and Ge of a channel, its barriers counted from H₂ in the gas were on average 0.33 eV too low (21%), and its energies to free an H atom 0.48 eV too high (18%). Some of the measured barriers count from H₂ dissolved in the oxide, which could move that first error by 0.1 eV (6%) either way. Those are all in Si, SiGe, SiC or SiO₂, and no other material's, passivant's or step's energy was checked."], "members": [{"member": "HF", "note": "In HSE06 and r²SCAN the H that is given off ends bonded to Si10, and not as a free atom. In HSE06 and r²SCAN the program warned that an end may lie above its minimum, which would make the barrier from it too low. In HSE06 the path passes a well of at least 0.96 eV, so it is more than one step, and only one of its tops was climbed. In HSE06 the path dips at least 0.32 eV under its start on that side of the top, so the barrier from that dip is higher. In r²SCAN the path from the start has to climb at least 1.47 eV out of a well past the top, which is more than its barrier. So no rate is given that way. In r²SCAN the path passes a well of at least 1.47 eV, so it is more than one step, and only one of its tops was climbed. In r²SCAN another route's start, with the reactants placed otherwise, lies 0.18 eV under this one's, so the barrier from there is that much higher.", "HSE06": 1.53, "HISS": 1.64, "LC-ωPBE": 1.72, "r²SCAN": 1.06, "r²SCAN+rVV10": 0.88, "RPBE": 1.62}, {"member": "H₂", "note": "In HSE06 and r²SCAN the H that is given off ends bonded to Si2, and not as a free atom. In HSE06 the program warned that an end may lie above its minimum, which would make the barrier from it too low. In r²SCAN another route's end, with the products placed otherwise, lies 0.19 eV under this one's, so the barrier from there is that much higher.", "HSE06": 1.18, "HISS": 1.12, "LC-ωPBE": 1.21, "r²SCAN": 1.12, "r²SCAN+rVV10": 1.01, "RPBE": 1.62}, {"member": "H₂O", "note": "In HSE06 and r²SCAN the step between the relaxed ends differs from its name, as N162–Si175 also breaks, Si193–O245 also forms and Si175–O245 is bonded at both ends. In HSE06 and r²SCAN the H that is given off ends bonded to Si10, and not as a free atom.", "HSE06": 1.56, "HISS": 1.55, "LC-ωPBE": 1.75, "r²SCAN": 1.23, "r²SCAN+rVV10": 0.97, "RPBE": 2.15}, {"member": "NH₃", "note": "In HSE06 and r²SCAN the step between the relaxed ends differs from its name, as Si193–N245 also forms and Si175–N245 is bonded at both ends. In HSE06 and r²SCAN the H that is given off ends bonded to Si10, and not as a free atom. In HSE06 the program warned that an end may lie above its minimum, which would make the barrier from it too low.", "HSE06": 1.87, "HISS": 1.83, "LC-ωPBE": 1.96, "r²SCAN": 1.58, "r²SCAN+rVV10": 1.28, "RPBE": 2.62}], "agreement": {"margin": 0.05, "all methods": {"on_each_member's_sign": {"agree": 4, "disagree": 0}, "on_each_pair's_order": {"agree": 3, "disagree": 2, "too_close_to_tell": 1}}, "HISS against HSE06": {"on_each_member's_sign": {"agree": 4, "disagree": 0}, "on_each_pair's_order": {"agree": 5, "disagree": 0, "too_close_to_tell": 1}, "mean_difference": 0.0, "mean_absolute_difference_as_percent_of_the_mean_size": 3.6, "mean_absolute_difference_in_changes_between_members_as_percent_of_their_mean_size": 25.7}, "LC-ωPBE against HSE06": {"on_each_member's_sign": {"agree": 4, "disagree": 0}, "on_each_pair's_order": {"agree": 5, "disagree": 0, "too_close_to_tell": 1}, "mean_difference": 0.125, "mean_absolute_difference_as_percent_of_the_mean_size": 8.1, "mean_absolute_difference_in_changes_between_members_as_percent_of_their_mean_size": 27.6}, "r²SCAN against HSE06": {"on_each_member's_sign": {"agree": 4, "disagree": 0}, "on_each_pair's_order": {"agree": 4, "disagree": 1, "too_close_to_tell": 1}, "mean_difference": -0.287, "mean_absolute_difference_as_percent_of_the_mean_size": 18.7, "mean_absolute_difference_in_changes_between_members_as_percent_of_their_mean_size": 60.5}, "r²SCAN+rVV10 against HSE06": {"on_each_member's_sign": {"agree": 4, "disagree": 0}, "on_each_pair's_order": {"agree": 3, "disagree": 1, "too_close_to_tell": 2}, "mean_difference": -0.5, "mean_absolute_difference_as_percent_of_the_mean_size": 32.6, "mean_absolute_difference_in_changes_between_members_as_percent_of_their_mean_size": 68.6}, "RPBE against HSE06": {"on_each_member's_sign": {"agree": 4, "disagree": 0}, "on_each_pair's_order": {"agree": 4, "disagree": 0, "too_close_to_tell": 2}, "mean_difference": 0.468, "mean_absolute_difference_as_percent_of_the_mean_size": 30.5, "mean_absolute_difference_in_changes_between_members_as_percent_of_their_mean_size": 101.4}}}, {"quantity": "the reaction energy between the separated reactants and products, in eV", "methods_and_checks": ["Plane-wave PAW DFT, with waves that fade out about a cutoff of 510 eV and end at 561, the one k-point (¼, ¼, ¼) and 0.01 eV of Gaussian smearing. A learned potential proposed each route, and r²SCAN and HSE06 each relaxed its ends and its elastic band, unless a member's note says otherwise. The other hybrids are single points on HSE06's path, and the other functionals on r²SCAN's. Each member has its own lowest route, so the partner atoms can differ, as well as what the series changes. A route has a start and an end. Each is this route's own local minimum, with the reactants or the products side by side, and their lowest form can lie well under it. A site alone was relaxed once from the clean stack's structure, with no search for lower forms. Against 10 measured activation energies of H₂'s reaction with dangling bonds and of the H's loss, with zero-point terms, HSE06 was 0.35 eV off on average (16% of their size). That missed our marks, but beat predicting no change between like cases. The others' mean misses were: HISS 0.36 eV (17%), r²SCAN 0.39 eV (18%). At the Si and Ge of a channel, its barriers counted from H₂ in the gas were on average 0.33 eV too low (21%), and its energies to free an H atom 0.48 eV too high (18%). Some of the measured barriers count from H₂ dissolved in the oxide, which could move that first error by 0.1 eV (6%) either way. Those are all in Si, SiGe, SiC or SiO₂, and no other material's, passivant's or step's energy was checked."], "members": [{"member": "HF", "note": "In HSE06 and r²SCAN the H that is given off ends bonded to Si10, and not as a free atom. In HSE06 and r²SCAN the program warned that an end may lie above its minimum, which would make the barrier from it too low. In HSE06 the path passes a well of at least 0.96 eV, so it is more than one step, and only one of its tops was climbed. In HSE06 the path dips at least 0.32 eV under its start on that side of the top, so the barrier from that dip is higher. In r²SCAN the path from the start has to climb at least 1.47 eV out of a well past the top, which is more than its barrier. So no rate is given that way. In r²SCAN the path passes a well of at least 1.47 eV, so it is more than one step, and only one of its tops was climbed. In r²SCAN another route's start, with the reactants placed otherwise, lies 0.18 eV under this one's, so the barrier from there is that much higher.", "HSE06": 0.1, "HISS": -0.09, "LC-ωPBE": -0.02, "r²SCAN": -0.01, "r²SCAN+rVV10": -0.11, "RPBE": 0.67}, {"member": "H₂", "note": "In HSE06 and r²SCAN the H that is given off ends bonded to Si2, and not as a free atom. In HSE06 the program warned that an end may lie above its minimum, which would make the barrier from it too low. In r²SCAN another route's end, with the products placed otherwise, lies 0.19 eV under this one's, so the barrier from there is that much higher.", "HSE06": 0.84, "HISS": 0.72, "LC-ωPBE": 0.77, "r²SCAN": 0.98, "r²SCAN+rVV10": 0.96, "RPBE": 1.19}], "agreement": {"margin": 0.05, "all methods": {"on_each_member's_sign": {"agree": 1, "disagree": 1}, "on_each_pair's_order": {"agree": 1, "disagree": 0}}, "HISS against HSE06": {"on_each_member's_sign": {"agree": 1, "disagree": 1}, "on_each_pair's_order": {"agree": 1, "disagree": 0}, "mean_difference": -0.155, "mean_absolute_difference_as_percent_of_the_mean_size": 33.0, "mean_absolute_difference_in_changes_between_members_as_percent_of_their_mean_size": 9.5}, "LC-ωPBE against HSE06": {"on_each_member's_sign": {"agree": 1, "disagree": 0, "too_close_to_tell": 1}, "on_each_pair's_order": {"agree": 1, "disagree": 0}, "mean_difference": -0.095, "mean_absolute_difference_as_percent_of_the_mean_size": 20.2, "mean_absolute_difference_in_changes_between_members_as_percent_of_their_mean_size": 6.8}, "r²SCAN against HSE06": {"on_each_member's_sign": {"agree": 1, "disagree": 0, "too_close_to_tell": 1}, "on_each_pair's_order": {"agree": 1, "disagree": 0}, "mean_difference": 0.015, "mean_absolute_difference_as_percent_of_the_mean_size": 26.6, "mean_absolute_difference_in_changes_between_members_as_percent_of_their_mean_size": 33.8}, "r²SCAN+rVV10 against HSE06": {"on_each_member's_sign": {"agree": 1, "disagree": 1}, "on_each_pair's_order": {"agree": 1, "disagree": 0}, "mean_difference": -0.045, "mean_absolute_difference_as_percent_of_the_mean_size": 35.1, "mean_absolute_difference_in_changes_between_members_as_percent_of_their_mean_size": 44.6}, "RPBE against HSE06": {"on_each_member's_sign": {"agree": 2, "disagree": 0}, "on_each_pair's_order": {"agree": 1, "disagree": 0}, "mean_difference": 0.46, "mean_absolute_difference_as_percent_of_the_mean_size": 97.9, "mean_absolute_difference_in_changes_between_members_as_percent_of_their_mean_size": 29.7}}}]}